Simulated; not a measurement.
{"formula": "Ga7AlAs8", "space_group": "F-43m", "property": "relaxed structure and formation energy", "method": {"name": "r²SCAN", "program": "dft", "known_error": "On compounds other than oxides and halides in our tests, it missed measured formation enthalpies by 0.06 eV per atom and volumes by 1.6% on average. Its competing phases and elements may have used one too. Put on one zero, their energies agreed within 0.13 meV per atom in nine of ten, but about one magnetic run in fifty ended in another state."}, "notes": ["A learned potential took the relaxation's first steps, and DFT finished it. No distortion of lower symmetry was looked for, except any that an order of spins or orbitals brings, so the crystal may be unstable against one.", "The hull is built from a list of measured and predicted phases of these elements, in the same method. Most of those were relaxed by a learned potential and then loosely by DFT, which in a few left the potential's cell as it was.", "A label such as Ga1 counts that element's sites, in the structure's order.", "Our list of phases has no other structure of this formula, so none was compared."], "caution": "Some of these results are doubtful; see the notes after them.", "structure": {"cell": {"a": 11.337}, "sites": [["Ga", "4a", 0, 0, 0], ["Ga", "24g", 0.0002, 0.25, 0.25], ["Al", "4b", 0.5, 0.5, 0.5], ["As", "16e", 0.3751, 0.3751, 0.3751], ["As", "16e", 0.875, 0.875, 0.875]], "relaxed_in": "r²SCAN", "before_relaxation": {"source": "an ordered model of a disordered alloy, made by putting other elements into a structure from the Materials Project or the Crystallography Open Database and relaxing it with the learned potential PET-OMat", "space_group": "F-43m", "cell": {"a": 11.504}, "sites": [["Ga", "4a", 0, 0, 0], ["Ga", "24g", 0.0004, 0.25, 0.25], ["Al", "4b", 0.5, 0.5, 0.5], ["As", "16e", 0.3754, 0.3754, 0.3754], ["As", "16e", 0.875, 0.875, 0.875]]}}, "values": {"formation_energy_eV_per_atom": -0.474, "energy_above_hull_meV_per_atom": 1, "cohesive_energy_eV_per_atom": 3.38, "band_gap_eV": 1.08, "density_g_per_cm3": 5.08, "volume_Å3_per_atom": 22.77, "magnetic_order": "none", "dimensions_of_bonding": 3, "is_polar": false, "nearest_neighbours_Å": {"Al–As": 2.45, "Ga–As": 2.45}, "neighbours": {"Ga1": "4 As at 2.45 Å [GaAs₄ tetrahedron]", "Ga2": "4 As (2 at 2.45 and 2 at 2.46 Å) [GaAs₄ tetrahedron]", "Al": "4 As at 2.45 Å [AlAs₄ tetrahedron]", "As1": "1 Al at 2.45 Å and 3 Ga at 2.45 Å", "As2": "4 Ga (1 at 2.45 and 3 at 2.46 Å)"}, "lowest_mixture_of_other_formulas": [{"formula": "GaAs", "space_group": "F-43m", "share_of_atoms": 0.875, "formation_energy_eV_per_atom": -0.454, "structure_is_from": "the Materials Project"}, {"formula": "AlAs", "space_group": "F-43m", "share_of_atoms": 0.125, "formation_energy_eV_per_atom": -0.626, "structure_is_from": "the Materials Project"}], "energy_above_that_mixture_meV_per_atom": 1}, "notes_on_the_results": {"notes": ["Through its 4 As, Ga1 shares corners with 12 Ga (Ga–As–Ga 109°). Through its 4 As, Ga2 shares corners with 10 Ga (Ga–As–Ga 109 to 110°) and 2 Al. Through its 4 As, Al shares corners with 12 Ga.", "The formation energy is relative to α-Ga, fcc Al and black As (not its usual form).", "No moments survive from a start with parallel spins.", "Whether the band gap is direct is left open, since the calculated cell is nearly 8 copies of a smaller one, whose bands it folds together.", "At its size, the gap in r²SCAN is typically 20 to 40% too narrow, by our tests, and can be under half the real one."]}, "run_times": {"relaxation_and_ground_state": ["The learned potential PET-MAD, first guess at the structure, which DFT may not use (16 atoms): 13 s on 4 vCPUs (Intel Xeon).", "r²SCAN single point, 2 runs (16 atoms): 18 s (5×5×5 k-mesh) and 19 s (3×3×3 k-mesh, spin-polarised) on 4 vCPUs (AMD EPYC).", "r²SCAN relaxation (16 atoms, 3×3×3 k-mesh, 4 steps): 12 s on 4 vCPUs (AMD EPYC).", "r²SCAN single point with band energies, 2 runs (16 atoms, 3×3×3 k-mesh): 11 s (bands at 2 k-points) and 23 s (bands at 22 k-points) on 4 vCPUs (AMD EPYC).", "Together these used 6.4 vCPU-minutes."]}}